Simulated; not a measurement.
{"formula": "C18H28CuN6O10", "space_group": "P-1", "property": "electric field gradients and quadrupole couplings", "method": {"name": "r²SCAN+rVV10", "program": "dft", "known_error": "In our tests on 74 crystals, none a known magnet or with a U, 83 quadrupole couplings lay typically 10% from the measured ones, but small ones can be far off, and in four salts with nearly degenerate d orbitals Fe's Mössbauer splittings were mostly 1.6 to 3 times too large."}, "notes": ["The gradients are for atoms at rest. Vzz is the tensor's principal value of largest size. A coupling is the size of eQVzz/h, for the isotope's tabulated quadrupole moment Q (Stone, IAEA, INDC(NDS)-0833, 2021). A site's number counts its element's sites in the structure's order.", "The gradients are those of the magnetic state, whose order, uneven filling of the orbitals or slight distortion can give a site a gradient or an asymmetry that the structure's symmetry forbids. Where it makes a site's atoms differ, the largest is given. An NQR line leaves out the hyperfine field of that order, which would split it.", "Our tests had no ²H, and no ¹⁴N in a molecule. Where water or a CH₃, NH₃ or NH₄ group turns, a measured coupling is an average, and can be far smaller.", "The remaining notes are on the crystal's structure and ground state.", "Without a U, the gap in r²SCAN+rVV10 of a compound with moments on an open d shell can be several times too narrow.", "r²SCAN+rVV10 can choose the wrong magnetic order, or give one to a crystal that really has none."], "caution": "Some of these results are doubtful; see the notes after them.", "values": {"sites": {"N1": {"Vzz_1e21_V_per_m2": -2.45, "asymmetry": 0.03, "isotope": "14N", "quadrupole_coupling_size_MHz": 1.21, "highest_NQR_line_MHz": 0.916}, "N2": {"Vzz_1e21_V_per_m2": -5.77, "asymmetry": 0.47, "isotope": "14N", "quadrupole_coupling_size_MHz": 2.85, "highest_NQR_line_MHz": 2.48}, "N3": {"Vzz_1e21_V_per_m2": -5.66, "asymmetry": 0.53, "isotope": "14N", "quadrupole_coupling_size_MHz": 2.8, "highest_NQR_line_MHz": 2.47}, "H1": {"Vzz_1e21_V_per_m2": 3.36, "asymmetry": 0.11, "isotope": "2H", "quadrupole_coupling_size_MHz": 0.232, "highest_NQR_line_MHz": 0.18}, "H2": {"Vzz_1e21_V_per_m2": 2.68, "asymmetry": 0.06, "isotope": "2H", "quadrupole_coupling_size_MHz": 0.185, "highest_NQR_line_MHz": 0.142}, "H3": {"Vzz_1e21_V_per_m2": 2.7, "asymmetry": 0.04, "isotope": "2H", "quadrupole_coupling_size_MHz": 0.187, "highest_NQR_line_MHz": 0.142}, "H4": {"Vzz_1e21_V_per_m2": 3.35, "asymmetry": 0.1, "isotope": "2H", "quadrupole_coupling_size_MHz": 0.231, "highest_NQR_line_MHz": 0.18}, "H5": {"Vzz_1e21_V_per_m2": 2.69, "asymmetry": 0.06, "isotope": "2H", "quadrupole_coupling_size_MHz": 0.186, "highest_NQR_line_MHz": 0.142}, "H6": {"Vzz_1e21_V_per_m2": 2.72, "asymmetry": 0.04, "isotope": "2H", "quadrupole_coupling_size_MHz": 0.188, "highest_NQR_line_MHz": 0.143}, "H7": {"Vzz_1e21_V_per_m2": 3.09, "asymmetry": 0.11, "isotope": "2H", "quadrupole_coupling_size_MHz": 0.214, "highest_NQR_line_MHz": 0.166}, "H8": {"Vzz_1e21_V_per_m2": 3.21, "asymmetry": 0.11, "isotope": "2H", "quadrupole_coupling_size_MHz": 0.222, "highest_NQR_line_MHz": 0.172}, "H9": {"Vzz_1e21_V_per_m2": 2.86, "asymmetry": 0.04, "isotope": "2H", "quadrupole_coupling_size_MHz": 0.198, "highest_NQR_line_MHz": 0.15}, "H10": {"Vzz_1e21_V_per_m2": 2.81, "asymmetry": 0.04, "isotope": "2H", "quadrupole_coupling_size_MHz": 0.195, "highest_NQR_line_MHz": 0.148}, "H11": {"Vzz_1e21_V_per_m2": 2.89, "asymmetry": 0.05, "isotope": "2H", "quadrupole_coupling_size_MHz": 0.2, "highest_NQR_line_MHz": 0.152}, "H12": {"Vzz_1e21_V_per_m2": 3.28, "asymmetry": 0.1, "isotope": "2H", "quadrupole_coupling_size_MHz": 0.227, "highest_NQR_line_MHz": 0.176}, "H13": {"Vzz_1e21_V_per_m2": 2.85, "asymmetry": 0.04, "isotope": "2H", "quadrupole_coupling_size_MHz": 0.197, "highest_NQR_line_MHz": 0.15}, "H14": {"Vzz_1e21_V_per_m2": 3.05, "asymmetry": 0.11, "isotope": "2H", "quadrupole_coupling_size_MHz": 0.21, "highest_NQR_line_MHz": 0.164}, "Cu": {"Vzz_1e21_V_per_m2": -7.79, "asymmetry": 0.15, "Vzz_axis": "at 89° to its shortest bond (to N)", "isotope": "63Cu", "quadrupole_coupling_size_MHz": 41.5, "highest_NQR_line_MHz": 20.8}, "C1": {"Vzz_1e21_V_per_m2": -3.16, "asymmetry": 0.58}, "C2": {"Vzz_1e21_V_per_m2": 3.23, "asymmetry": 0.23}, "C3": {"Vzz_1e21_V_per_m2": 3.64, "asymmetry": 0.19}, "C4": {"Vzz_1e21_V_per_m2": 2.79, "asymmetry": 0.22}, "C5": {"Vzz_1e21_V_per_m2": 2.74, "asymmetry": 0.28}, "C6": {"Vzz_1e21_V_per_m2": 3.41, "asymmetry": 0.1}, "C7": {"Vzz_1e21_V_per_m2": 3.15, "asymmetry": 0.27}, "C8": {"Vzz_1e21_V_per_m2": 3.24, "asymmetry": 0.26}, "C9": {"Vzz_1e21_V_per_m2": 3.39, "asymmetry": 0.07}, "O1": {"Vzz_1e21_V_per_m2": -22.6, "asymmetry": 0.62, "isotope": "17O", "quadrupole_coupling_size_MHz": 14.0, "highest_NQR_line_MHz": 3.94}, "O2": {"Vzz_1e21_V_per_m2": -13.3, "asymmetry": 0.41, "isotope": "17O", "quadrupole_coupling_size_MHz": 8.21, "highest_NQR_line_MHz": 2.39}, "O3": {"Vzz_1e21_V_per_m2": -22.2, "asymmetry": 0.67, "isotope": "17O", "quadrupole_coupling_size_MHz": 13.8, "highest_NQR_line_MHz": 3.84}, "O4": {"Vzz_1e21_V_per_m2": -13.0, "asymmetry": 0.52, "isotope": "17O", "quadrupole_coupling_size_MHz": 8.02, "highest_NQR_line_MHz": 2.3}, "O5": {"Vzz_1e21_V_per_m2": -12.3, "asymmetry": 0.91, "isotope": "17O", "quadrupole_coupling_size_MHz": 7.64, "highest_NQR_line_MHz": 2.05}}}, "structure": {"cell": {"a": 6.043, "b": 6.921, "c": 15.521, "alpha": 99.83, "beta": 97.65, "gamma": 116.42}, "sites": [["N", "2i", 0.014, 0.2243, 0.4335], ["N", "2i", 0.2292, 0.2212, 0.1172], ["N", "2i", 0.2427, 0.1408, 0.9252], ["H", "2i", 0.2022, 0.7002, 0.0702], ["H", "2i", 0.2047, 1.0084, 0.2004], ["H", "2i", 0.2067, 0.2543, 0.2554], ["H", "2i", 0.1951, 0.657, 0.9661], ["H", "2i", 0.2194, 0.8669, 0.8359], ["H", "2i", 0.2327, 0.0785, 0.7845], ["H", "2i", 0.2199, 0.3667, 0.1218], ["H", "2i", 0.252, 0.2896, 0.9205], ["H", "2i", 0.3923, 0.747, 0.3376], ["H", "2i", 0.3848, 0.8145, 0.5017], ["H", "2i", 0.407, 0.3805, 0.5721], ["H", "2i", 0.4171, 0.2659, 0.1237], ["H", "2i", 0.4004, 0.457, 0.7351], ["H", "2i", 0.4219, 0.1696, 0.9526], ["Cu", "1a", 0, 0, 0], ["C", "2i", 0.0103, 0.2747, 0.5286], ["C", "2i", 0.004, 0.3632, 0.7077], ["C", "2i", -0.0006, 0.4162, 0.8056], ["C", "2i", 0.1354, 0.1268, 0.1916], ["C", "2i", 0.1529, -0.0103, 0.8339], ["C", "2i", 0.2186, 0.7167, 0.3586], ["C", "2i", 0.2167, 0.7581, 0.4489], ["C", "2i", 0.234, 0.352, 0.593], ["C", "2i", 0.2296, 0.3969, 0.683], ["O", "2i", 0.179, 0.8285, 0.6229], ["O", "2i", 0.213, 0.6349, 0.176], ["O", "2i", 0.2108, 0.2362, 0.4152], ["O", "2i", 0.2096, 0.5095, 0.8631], ["O", "2i", 0.2259, 0.7715, 0.0201]], "relaxed_in": "r²SCAN+rVV10", "starting_structure": "a measured one from the Crystallography Open Database"}, "ground_state": {"method": "r²SCAN+rVV10", "program": "dft", "energy_above_hull_meV_per_atom": 254, "magnetic_order": "ferromagnetic", "kind_of_order_is_decided_in_this_method": false}, "notes_on_the_results": {"notes": ["By Löwdin's projections, Cu's d orbitals hold 9.36 electrons, and dxy + dx²−y² − (dxz + dyz)/2 − dz² is −0.56, with z along the axis of Vzz. These counts move charge from anions to cations, so they compare only between sites with like neighbours, and to about 0.03 electron. A positive imbalance makes Vzz more positive, but uneven p orbitals, which aren't counted, often outweigh it.", "Where the asymmetry is near 1, Vzz's sign and axis say little.", "The remaining notes are on the crystal's structure and ground state.", "The magnetic order is undecided, since the lowest states are too close to rank with confidence."]}, "run_times": {"this_property": ["r²SCAN+rVV10 single point with electric field gradients (63 atoms, 96 k-points, spin-polarised): 1.9 min on 16 vCPUs (AMD EPYC).", "r²SCAN+rVV10 single point (63 atoms, 96 k-points, spin-polarised): 2.5 min on 16 vCPUs (AMD EPYC).", "Together these used 71 vCPU-minutes."]}}